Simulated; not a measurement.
{"formula": "Ti2Ni3Ir3", "space_group": "Pmmm", "property": "magnetic moments under pressure", "method": {"name": "r²SCAN, from cells of slightly less and more volume with the shape and atoms relaxed, at 0 K", "program": "dft", "known_error": "In our tests of r²SCAN on three strongly magnetic metals, the net moment's fall with pressure was within 12% of the measured one in two of them, but three times too small in YFe₂, and in 29 crystals whose d ln m/d ln V was 1 or more, another meta-GGA found no magnetic order in half, and typically differed by a factor of two in the rest."}, "notes": ["The values leave out spin–orbit coupling."], "caution": "The crystal's structure or ground state is in some doubt; see the notes after the results.", "values": {"log_moment_slope_with_log_volume": 5.24, "hydrostatic_bulk_modulus_GPa": 256}, "structure": {"cell": {"a": 3.636, "b": 3.762, "c": 7.576}, "sites": [["Ti", "2q", 0, 0, 0.2477], ["Ni", "1b", 0.5, 0, 0], ["Ni", "1e", 0, 0.5, 0], ["Ni", "1g", 0, 0.5, 0.5], ["Ir", "1d", 0.5, 0, 0.5], ["Ir", "2t", 0.5, 0.5, 0.2409]], "relaxed_in": "r²SCAN", "starting_structure": "a calculated one from the Alexandria database"}, "ground_state": {"method": "r²SCAN", "program": "dft", "energy_above_hull_meV_per_atom": 12, "magnetic_order": "ferromagnetic"}, "notes_on_the_results": {"notes": ["With 2% less and more volume (steps of 0.02 in ln V), and the shape and atoms relaxed, in the same magnetic order, the pressure changes by +5.36 and −4.88 GPa, which is a bulk modulus of 256 GPa. Each 1% of volume changes a by 0.33%, b by 0.31% and c by 0.36%.", "The integral of the spin density's size, which is 0.19 μB per atom, changes by −10.39% when squeezed and by +10.59% when stretched, so d ln m/d ln V is 5.24. The net moment changes by −0.077 and +0.076 μB per formula unit.", "The remaining notes are on the crystal's structure and ground state.", "DFT often gives a metal weak moments that the real one lacks, so this one's may not be real."]}, "run_times": {"this_property": ["r²SCAN relaxation in a fixed cell, 6 runs (8 atoms, 880 k-points, spin-polarised): from 15 s (2 steps) to 69 s (4 steps) on 16 vCPUs, summing to 4.2 min."]}}